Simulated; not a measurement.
{"formula": "Cs2NaVO4", "space_group": "P2_1/m", "property": "orbital make-up of the electronic states", "method": {"name": "r²SCAN, with Löwdin's projections of the states", "program": "our DFT code", "known_error": "In our tests on 61 crystals, our DFT code and VASP agreed within 0.05 eV on a centre and 1 point on a share nine times in ten, but another choice of orbitals often changes a share by 10 to 60% of itself, and typically moves a centre by 0.1 eV, or by 0.3 for an early metal's d and 0.7 for a metal's p."}, "notes": ["Our DFT code projects the states on free atoms' orbitals, made orthogonal by Löwdin's method, and our own script averages over energy, so counts and shares are approximate.", "A shell's centre is the mean energy of the middle 80% of its filled states, over all its element's atoms, and its marks are the means around their 10% and 90% points. Its count includes its share of the bonds, so a formally empty shell has one too.", "What a shell has below the lowest energy that is counted, as in the 2s bands of N, O and F, is left out, so its count can be short.", "Energies are from the valence-band top, and states are counted down to −12 eV, or −17 for Cs 5p. A shell may have gaps between its marks, so its centre is a mean and needn't be a level. Weight in a distant band can pull a mark far out, and the centre too.", "The shares of the highest filled and the lowest empty state are means over any states that are degenerate with them. Those within 0.3 eV can differ, since a flatter band nearby can outweigh that state.", "The rest of the states lies in shells that aren't named, such as most elements' outer s, or in no orbital, as between the atoms. Most metals' empty p shells aren't projected on, so their neighbours' counts and shares take in part of that weight.", "The empty d shell of Cs isn't projected on, so the other atoms' shares take in part of that weight.", "These states are calculated without spin–orbit coupling, which would split Cs 5p.", "The remaining notes are on the crystal's structure and ground state.", "In a chromate or an alkali metal's vanadate, the gap in r²SCAN can be too wide, as four were by 15 to 23% in our tests."], "structure": {"cell": {"a": 6.054, "b": 6.164, "c": 8.32, "beta": 92.99}, "sites": [["Cs", "2e", 0.1545, 0.25, 0.1829], ["Cs", "2e", 0.6996, 0.25, 0.4883], ["Na", "2e", 0.6291, 0.25, 0.9743], ["V", "2e", 0.2063, 0.25, 0.7594], ["O", "2e", 0.1987, 0.25, 0.5538], ["O", "2e", 0.9403, 0.25, 0.8229], ["O", "4f", 0.3462, 0.0251, 0.8328]], "relaxed_in": "r²SCAN", "starting_structure": "a measured one from the Crystallography Open Database"}, "values": {"filled_shells": {"Cs 5p": {"electrons_per_atom": 5.9, "centre_eV": -6.71, "lower_mark_eV": -7.2, "upper_mark_eV": -5.9}, "V 3d": {"electrons_per_atom": 3.0, "centre_eV": -2.37, "lower_mark_eV": -2.7, "upper_mark_eV": -2.1}, "O 2p": {"electrons_per_atom": 5.0, "centre_eV": -1.33, "lower_mark_eV": -2.5, "upper_mark_eV": -0.1}}, "shares_within_0.3_eV_of_the_valence_band_top_percent": {"O 2p": 97, "the rest": 3}, "shares_within_0.3_eV_of_the_conduction_band_bottom_percent": {"V 3d": 66, "O 2p": 25, "the rest": 9}, "shares_of_the_highest_filled_state_percent": {"O 2p": 99, "the rest": 1}, "shares_of_the_lowest_empty_state_percent": {"V 3d": 64, "O 2p": 20, "the rest": 16}}, "ground_state": {"method": "r²SCAN", "program": "our DFT code", "energy_above_hull_meV_per_atom": 0, "magnetic_order": "none"}, "notes_on_the_results": {"notes": ["The highest energy at which Cs 5p holds most of the states is −6.14 eV, and the next band begins 3.35 eV above that."]}, "run_times": {"this_property": ["Our DFT code, r²SCAN single point with density of states (16 atoms, 48 k-points, 567-point k-mesh for the density of states): 27 s on 16 vCPUs (AMD EPYC)."]}}